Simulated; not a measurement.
{"formula": "Ti5Si3", "space_group": "P6_3/mcm", "property": "vacancy", "of": {"defect": "Si vacancy", "charge": 0}, "method": {"name": "r²SCAN supercell, relaxed in a fixed cell", "program": "dft", "known_error": "In 25 pure metals the vacancy's energy was 0.3 eV from the measured one on average and up to 1.1 eV off; no alloy or metallic compound was checked, and of magnetic compounds only two oxides, whose O vacancies were 0.3 and 0.9 eV too high."}, "notes": ["It is in a supercell of 96 atoms that repeats every 10.2 Å.", "In the compound the chemical potential of Si is at most its element's, and wherever it is lower, the vacancy costs less by as much."], "caution": "Some of these results are doubtful; see the notes after them.", "structure": {"cell": {"a": 7.446, "c": 5.109}, "sites": [["Ti", "4d", "1/3", "2/3", 0], ["Ti", "6g", 0.2505, 0, 0.25], ["Si", "6g", 0.608, 0, 0.25]], "relaxed_in": "r²SCAN", "starting_structure": "a measured one from the Crystallography Open Database"}, "values": {"formation_energy_with_its_atom_put_in_its_element_eV": 4.03, "the_same_with_no_atom_moved_eV": 4.14, "element_as": "Si (space group Fd-3m)", "change_of_net_moment_muB": null}, "ground_state": {"method": "r²SCAN", "program": "dft", "energy_above_hull_meV_per_atom": 0, "magnetic_order": "none"}, "notes_on_the_results": {"notes": ["Relaxing moves the nearest atoms: 9 Ti by between 0.07 Å inwards and 0.07 Å outwards; 2 Si by 0.03 Å outwards on average.", "A learned potential (PET-OMat) gave DFT its first guess, and found no other low minimum by pushing the atoms around this vacancy.", "It came out with a moment of 1.9 μB, which isn't settled, since r²SCAN gives false moments to some non-magnetic metals."]}, "run_times": {"this_property": ["The learned potential PET-OMat, relaxations of a supercell with a vacancy (95 atoms, 1 defect position): 37 s on 16 vCPUs (AMD EPYC).", "r²SCAN relaxation in a fixed cell, 3 runs (3×3×3 k-mesh, 4 steps): from 11 min (96 atoms) to 68 min (95 atoms, spin-polarised) on 16 vCPUs, summing to 92 min.", "r²SCAN single point, 4 runs: from 12 s (16 atoms, 900 k-points) to 41 min (95 atoms, 3×3×3 k-mesh, spin-polarised) on 16 vCPUs, summing to 79 min.", "r²SCAN single point (16 atoms, 162 k-points): 29 s on 4 vCPUs (Intel Xeon).", "r²SCAN single point (95 atoms, 150 k-points, spin-polarised): 75 min on 32 vCPUs (AMD EPYC).", "Together these used 86 vCPU-hours.", "Its runs, timed or not, include those on the perfect crystal, but not any shared ones behind its element's energy."]}}